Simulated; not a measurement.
{"formula": "Fe5Co", "space_group": "P-3m1", "property": "surface energy and work function", "of": {"face": "(0 0 0 1)", "terminations": ["Fe, with Fe at 0.79 Å and Fe at 1.58 Å beneath it as cut", "Fe, with Co at 0.80 Å beneath it as cut"]}, "method": {"name": "r²SCAN on a slab", "program": "dft", "known_error": "In our r²SCAN tests on four faces of Fe and Ni, work functions were 0.25 to 1.0 eV too low, and Fe's mean surface energy matched measurement; other magnets' are untested."}, "notes": ["The slab was started in the crystal's magnetic order, and no other was tried at the face.", "The surface stress is rough: in our test on one face of a metal, it went from 0.8 to 1.9 N/m with the mesh and the thickness.", "The moments are sizes, for each element's outermost atoms, however deep those lie. Each is within a sphere whose radius is about 0.4 of its atom's shortest bond, so a change in that bond at the face changes the value by that alone.", "The cut breaks 56.8 Fe–Fe (2.45 to 2.86 Å) and 28.4 Fe–Co (2.46 to 2.86 Å) bonds per nm², for the two new faces together.", "The slab's two sides differ, so its energy and stress are their means, and any pair of numbers is in the order of the terminations.", "The slab is bare and stoichiometric. A learned potential (PET-OMat) chose its cut and starting positions, from which r²SCAN relaxed it, with its middle held. A reconstruction may have been missed, and no other thickness was tried.", "The remaining notes are on the crystal's structure and ground state.", "r²SCAN puts the magnetic metals Cr, Fe and Co too low in energy beside many of their compounds, so one that has been made can seem unstable, most of all where that element is among its competing phases.", "r²SCAN can give a metal moments that are too large, or that the real one lacks, and can choose the wrong order."], "caution": "The crystal's structure or ground state is in some doubt; see the notes after the results.", "structure": {"cell": {"a": 4.032, "c": 4.921}, "sites": [["Fe", "1a", 0, 0, 0], ["Fe", "2d", "1/3", "2/3", 0.1607], ["Fe", "2d", "1/3", "2/3", 0.6619], ["Co", "1b", 0, 0, 0.5]], "relaxed_in": "r²SCAN", "starting_structure": "a calculated one from the Alexandria database", "slab": {"atoms": 18, "thickness_A": 14.8, "surface_cell": {"a": 4.03, "b": 4.03, "gamma": 120.0}}}, "values": {"mean_surface_energy_J_per_m2": 2.7, "work_function_eV": [3.73, 4.11], "mean_tensile_surface_stress_averaged_over_directions_N_per_m": 1.4, "outer_atoms_move_out_from_slab_middle_A": [{"Fe": -0.08}, {"Fe": -0.12}], "moment_within_spheres_of_topmost_atoms_μB": [{"Fe": 3.05, "Co": 1.96}, {"Fe": 3.13, "Co": 1.86}], "their_moment_within_spheres_in_the_crystal_μB": [{"Fe": 2.73, "Co": 1.95}, {"Fe": 2.86, "Co": 1.95}]}, "ground_state": {"method": "r²SCAN", "program": "dft", "energy_above_hull_meV_per_atom": 12, "magnetic_order": "ferromagnetic"}, "notes_on_the_results": {"notes": ["The remaining notes are on the crystal's structure and ground state.", "Another structure of this formula, one from Alexandria in space group Cmmm, lies 7 meV per atom below the crystal."]}, "run_times": {"this_property": ["The learned potential PET-OMat, first guess at the structure, which DFT may not use (6 atoms): 7 s on 4 vCPUs (Intel Xeon).", "The learned potential PET-OMat, screening and relaxations of candidate slabs, 4 runs (at most 96 atoms): from 26 s (1 face) to 2.0 min (14 faces) on 16 vCPUs, summing to 3.4 min.", "r²SCAN relaxation in a fixed cell, 3 runs (spin-polarised, cell with vacuum): from 67 s (18 atoms, 72 k-points, 5 steps) to 3.1 min (36 atoms, 48 k-points, 4 steps) on 16 vCPUs (Intel Xeon), summing to 5.4 min.", "r²SCAN single point, 6 runs (spin-polarised): from 20 s (6 atoms, 14×14×14 k-mesh) to 3.6 min (36 atoms, 88 k-points, cell with vacuum) on 16 vCPUs (Intel Xeon), summing to 8.5 min.", "Together these used 4.6 vCPU-hours.", "These runs were for 3 cuts of its faces together."]}}